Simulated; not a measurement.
{"series": "Wurtzites with 8 Y on cation sites, in a cell of 48 formula units, as a film at +2% strain", "what_changes": "the host", "about": "These values are gathered from the members' own records, and the series may have further members that aren't given here. A pair of members is compared in the methods that have both. The methods disagree on it if two put it in opposite orders, each by more than any stated margin, and it's otherwise too close to tell if one is within that margin. Signs are counted likewise. A percentage is null where the mean size is within the margin. Agreement between methods doesn't show that they're right.", "quantities": [{"quantity": "the wurtzite phase's gap, in eV", "methods_and_checks": ["DFT, from structures that the learned potential PET-MAD proposed. Each semilocal functional has its own relaxations, and any other method is a single point on those of r²SCAN+rVV10. A film is a bulk cell, strained from its own composition's stress-free wurtzite phase. The gap counts a defect's level. The nearest checks against measurements follow. The HSE06 gap, against AlScN, AlBN, AlYN and ZnMgO films: 12% off on 13 values (mark 10%); the changes are 39% off; 7 of 8 go the right way. This missed our marks."], "members": [{"member": "AlN", "r²SCAN+rVV10": 3.73, "r²SCAN": 3.75, "PBEsol": 3.1, "LDA": 3.28, "HSE06": 4.45}, {"member": "GaN", "r²SCAN+rVV10": 2.04, "r²SCAN": 2.04, "PBEsol": 1.61, "LDA": 1.81, "HSE06": 2.86}, {"member": "Al0.75Sc0.25N", "r²SCAN+rVV10": 3.07, "r²SCAN": 3.14, "PBEsol": 2.53, "LDA": 2.44, "HSE06": 3.88}, {"member": "Al0.67Sc0.33N", "r²SCAN+rVV10": 2.6, "r²SCAN": 2.72, "PBEsol": 1.98, "LDA": 1.83, "HSE06": 3.38}], "agreement": {"margin": 0.03, "all methods": {"on_each_member's_sign": {"agree": 4, "disagree": 0}, "on_each_pair's_order": {"agree": 5, "disagree": 0, "too_close_to_tell": 1}}, "r²SCAN against r²SCAN+rVV10": {"on_each_member's_sign": {"agree": 4, "disagree": 0}, "on_each_pair's_order": {"agree": 6, "disagree": 0}, "mean_difference": 0.0525, "mean_absolute_difference_as_percent_of_the_mean_size": 1.8, "mean_absolute_difference_in_changes_between_members_as_percent_of_their_mean_size": 7.4}, "PBEsol against r²SCAN+rVV10": {"on_each_member's_sign": {"agree": 4, "disagree": 0}, "on_each_pair's_order": {"agree": 6, "disagree": 0}, "mean_difference": -0.555, "mean_absolute_difference_as_percent_of_the_mean_size": 19.4, "mean_absolute_difference_in_changes_between_members_as_percent_of_their_mean_size": 12.3}, "LDA against r²SCAN+rVV10": {"on_each_member's_sign": {"agree": 4, "disagree": 0}, "on_each_pair's_order": {"agree": 5, "disagree": 0, "too_close_to_tell": 1}, "mean_difference": -0.52, "mean_absolute_difference_as_percent_of_the_mean_size": 18.2, "mean_absolute_difference_in_changes_between_members_as_percent_of_their_mean_size": 32.5}, "HSE06 against r²SCAN+rVV10": {"on_each_member's_sign": {"agree": 4, "disagree": 0}, "on_each_pair's_order": {"agree": 6, "disagree": 0}, "mean_difference": 0.782, "mean_absolute_difference_as_percent_of_the_mean_size": 27.4, "mean_absolute_difference_in_changes_between_members_as_percent_of_their_mean_size": 6.0}}}, {"quantity": "the barrier to uniform reversal by the layered hexagonal structure, in meV per formula unit", "methods_and_checks": ["DFT, from structures that the learned potential PET-MAD proposed. Each semilocal functional has its own relaxations, and any other method is a single point on those of r²SCAN+rVV10. A film is a bulk cell, strained from its own composition's stress-free wurtzite phase. A barrier is its top over the starting state, so it leaves out the larger climb from any lower structure on the way. Barriers have no measured values. The nearest checks against measurements follow, for r²SCAN+rVV10. The steepest slope of a uniform reversal's energy against its polarisation, in stress-free cells, against alloy films' coercive fields: 4.0 times as large on 9 values (mark 50%). This missed our marks. In clamped AlScN it's 6 times. Films switch by nuclei and moving walls. That slope's relative changes, against those of coercive fields: the changes are 39% off; 12 of 14 go the right way. This met our marks."], "members": [{"member": "AlN", "r²SCAN+rVV10": 277.3, "r²SCAN": 283.3, "PBEsol": 235.0, "LDA": 238.9, "HSE06": 270.9}, {"member": "GaN", "r²SCAN+rVV10": 361.0, "r²SCAN": 361.8, "PBEsol": 336.3, "LDA": 351.6, "HSE06": 365.7}, {"member": "Al0.75Sc0.25N", "r²SCAN+rVV10": 139.3, "r²SCAN": 149.1, "PBEsol": 100.1, "LDA": 95.1, "HSE06": 136.2}, {"member": "Al0.67Sc0.33N", "r²SCAN+rVV10": 95.3, "r²SCAN": 106.3, "PBEsol": 61.7, "LDA": 55.3, "HSE06": 93.0}], "agreement": {"margin": 2.0, "all methods": {"on_each_member's_sign": {"agree": 4, "disagree": 0}, "on_each_pair's_order": {"agree": 6, "disagree": 0}}, "r²SCAN against r²SCAN+rVV10": {"on_each_member's_sign": {"agree": 4, "disagree": 0}, "on_each_pair's_order": {"agree": 6, "disagree": 0}, "mean_difference": 6.9, "mean_absolute_difference_as_percent_of_the_mean_size": 3.2, "mean_absolute_difference_in_changes_between_members_as_percent_of_their_mean_size": 3.7}, "PBEsol against r²SCAN+rVV10": {"on_each_member's_sign": {"agree": 4, "disagree": 0}, "on_each_pair's_order": {"agree": 6, "disagree": 0}, "mean_difference": -35.0, "mean_absolute_difference_as_percent_of_the_mean_size": 16.0, "mean_absolute_difference_in_changes_between_members_as_percent_of_their_mean_size": 6.2}, "LDA against r²SCAN+rVV10": {"on_each_member's_sign": {"agree": 4, "disagree": 0}, "on_each_pair's_order": {"agree": 6, "disagree": 0}, "mean_difference": -33.0, "mean_absolute_difference_as_percent_of_the_mean_size": 15.1, "mean_absolute_difference_in_changes_between_members_as_percent_of_their_mean_size": 11.3}, "HSE06 against r²SCAN+rVV10": {"on_each_member's_sign": {"agree": 4, "disagree": 0}, "on_each_pair's_order": {"agree": 6, "disagree": 0}, "mean_difference": -1.78, "mean_absolute_difference_as_percent_of_the_mean_size": 1.9, "mean_absolute_difference_in_changes_between_members_as_percent_of_their_mean_size": 3.6}}}, {"quantity": "the barrier on the lowest free path found, in meV per formula unit", "methods_and_checks": ["DFT, from structures that the learned potential PET-MAD proposed. Each semilocal functional has its own relaxations, and any other method is a single point on those of r²SCAN+rVV10. A film is a bulk cell, strained from its own composition's stress-free wurtzite phase. A barrier is its top over the starting state, so it leaves out the larger climb from any lower structure on the way. On a free path the rows of atoms needn't reverse in step, so its barrier depends on the cell's size. The main method is r²SCAN+rVV10. The other methods have only the saddle that is highest in the main one. Barriers have no measured values. The nearest checks against measurements follow, for r²SCAN+rVV10. The steepest slope of a uniform reversal's energy against its polarisation, in stress-free cells, against alloy films' coercive fields: 4.0 times as large on 9 values (mark 50%). This missed our marks. In clamped AlScN it's 6 times. Films switch by nuclei and moving walls. That slope's relative changes, against those of coercive fields: the changes are 39% off; 12 of 14 go the right way. This met our marks."], "members": [{"member": "AlN", "r²SCAN+rVV10": 59.0, "r²SCAN": 56.7, "PBEsol": 56.2, "LDA": 58.4, "HSE06": 56.5}, {"member": "GaN", "r²SCAN+rVV10": 80.9, "r²SCAN": 77.0, "PBEsol": 76.6, "LDA": 81.3, "HSE06": 76.3}, {"member": "Al0.75Sc0.25N", "r²SCAN+rVV10": 37.6, "r²SCAN": 36.7, "PBEsol": 33.1, "LDA": 33.6, "HSE06": 35.1}, {"member": "Al0.67Sc0.33N", "r²SCAN+rVV10": 30.0, "r²SCAN": 30.6, "PBEsol": 24.9, "LDA": 24.0, "HSE06": 28.9}], "agreement": {"margin": 2.0, "all methods": {"on_each_member's_sign": {"agree": 4, "disagree": 0}, "on_each_pair's_order": {"agree": 6, "disagree": 0}}, "r²SCAN against r²SCAN+rVV10": {"on_each_member's_sign": {"agree": 4, "disagree": 0}, "on_each_pair's_order": {"agree": 6, "disagree": 0}, "mean_difference": -1.62, "mean_absolute_difference_as_percent_of_the_mean_size": 3.7, "mean_absolute_difference_in_changes_between_members_as_percent_of_their_mean_size": 8.6}, "PBEsol against r²SCAN+rVV10": {"on_each_member's_sign": {"agree": 4, "disagree": 0}, "on_each_pair's_order": {"agree": 6, "disagree": 0}, "mean_difference": -4.18, "mean_absolute_difference_as_percent_of_the_mean_size": 8.0, "mean_absolute_difference_in_changes_between_members_as_percent_of_their_mean_size": 4.1}, "LDA against r²SCAN+rVV10": {"on_each_member's_sign": {"agree": 4, "disagree": 0}, "on_each_pair's_order": {"agree": 6, "disagree": 0}, "mean_difference": -2.55, "mean_absolute_difference_as_percent_of_the_mean_size": 5.3, "mean_absolute_difference_in_changes_between_members_as_percent_of_their_mean_size": 13.0}, "HSE06 against r²SCAN+rVV10": {"on_each_member's_sign": {"agree": 4, "disagree": 0}, "on_each_pair's_order": {"agree": 6, "disagree": 0}, "mean_difference": -2.68, "mean_absolute_difference_as_percent_of_the_mean_size": 5.2, "mean_absolute_difference_in_changes_between_members_as_percent_of_their_mean_size": 6.0}}}, {"quantity": "the polarisation that reverses by the layered hexagonal structure, in μC/cm²", "methods_and_checks": ["DFT, from structures that the learned potential PET-MAD proposed. Each semilocal functional has its own relaxations, and any other method is a single point on those of r²SCAN+rVV10. A film is a bulk cell, strained from its own composition's stress-free wurtzite phase. The nearest checks against measurements follow, for r²SCAN+rVV10. The polarisation, against the remanent one of AlScN, AlBN, AlYN, AlGdN, GaScN and ZnMgO films: 7% off on 15 values (mark 10%); the changes are 37% off; 6 of 6 go the right way. This met our marks."], "members": [{"member": "AlN", "r²SCAN+rVV10": 109.7, "r²SCAN": 109.8, "PBEsol": 107.9, "LDA": 109.3}, {"member": "GaN", "r²SCAN+rVV10": 111.5, "r²SCAN": 111.3, "PBEsol": 111.3, "LDA": 113.2}, {"member": "Al0.75Sc0.25N", "r²SCAN+rVV10": 85.9, "r²SCAN": 87.3, "PBEsol": 81.7, "LDA": 80.8}, {"member": "Al0.67Sc0.33N", "r²SCAN+rVV10": 72.8, "r²SCAN": 75.6, "PBEsol": 66.2, "LDA": 63.4}], "agreement": {"margin": 0.3, "all methods": {"on_each_member's_sign": {"agree": 4, "disagree": 0}, "on_each_pair's_order": {"agree": 6, "disagree": 0}}, "r²SCAN against r²SCAN+rVV10": {"on_each_member's_sign": {"agree": 4, "disagree": 0}, "on_each_pair's_order": {"agree": 6, "disagree": 0}, "mean_difference": 1.02, "mean_absolute_difference_as_percent_of_the_mean_size": 1.2, "mean_absolute_difference_in_changes_between_members_as_percent_of_their_mean_size": 7.4}, "PBEsol against r²SCAN+rVV10": {"on_each_member's_sign": {"agree": 4, "disagree": 0}, "on_each_pair's_order": {"agree": 6, "disagree": 0}, "mean_difference": -3.2, "mean_absolute_difference_as_percent_of_the_mean_size": 3.4, "mean_absolute_difference_in_changes_between_members_as_percent_of_their_mean_size": 15.4}, "LDA against r²SCAN+rVV10": {"on_each_member's_sign": {"agree": 4, "disagree": 0}, "on_each_pair's_order": {"agree": 6, "disagree": 0}, "mean_difference": -3.3, "mean_absolute_difference_as_percent_of_the_mean_size": 4.4, "mean_absolute_difference_in_changes_between_members_as_percent_of_their_mean_size": 27.2}}}]}